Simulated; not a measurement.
{"formula": "Sc6GeAs3P2", "space_group": "C2/m", "property": "relaxed structure and formation energy", "method": {"name": "r²SCAN", "program": "dft", "known_error": "On compounds other than oxides and halides in our tests, it missed measured formation enthalpies by 0.06 eV per atom and volumes by 1.6% on average. Its competing phases and elements may have used any of our builds. Put on one zero, their energies agreed within 0.13 meV per atom in nine of ten, but about one magnetic run in fifty ended in another state."}, "notes": ["A learned potential took the relaxation's first steps, and DFT finished it. No distortion of lower symmetry was looked for, except any that an order of spins or orbitals brings, so the crystal may be unstable against one.", "The hull is built from a list of measured and predicted phases of these elements, in the same method. Most of those were relaxed by a learned potential and then loosely by DFT, which in a few left the potential's cell as it was.", "In our tests the cohesive energies of 22 transition metals missed by 0.4 eV per atom on average, and a compound carries its elements' errors in proportion.", "The states at the Fermi level are averaged over about 0.1 eV.", "A label such as Sc1 counts that element's sites, in the structure's order.", "Our list of phases has no other structure of this formula, so none was compared."], "values": {"formation_energy_eV_per_atom": -1.458, "energy_above_hull_meV_per_atom": 52, "cohesive_energy_eV_per_atom": 5.08, "band_gap_eV": 0.0, "states_at_fermi_level_per_eV_per_atom": 0.21, "unenhanced_sommerfeld_coefficient_mJ_per_K2_per_mol_of_atoms": 0.49, "density_g_per_cm3": 4.35, "volume_Å3_per_atom": 20.0, "magnetic_order": "none", "dimensions_of_bonding": 3, "is_polar": false, "nearest_neighbours_Å": {"Sc–P": 2.66, "Sc–As": 2.69, "Sc–Ge": 2.74}, "neighbours": {"Sc1": "2 P at 2.69 Å, 3 As (1 at 2.70 and 2 at 2.75 Å) and 1 Ge at 2.75 Å", "Sc2": "3 P (1 at 2.66 and 2 at 2.68 Å) and 3 As (2 at 2.74 and 1 at 2.76 Å) [ScP₃As₃ octahedron]", "Sc3": "1 P at 2.69 Å, 3 As (2 at 2.69 and 1 at 2.74 Å) and 2 Ge at 2.74 Å [ScPAs₃, with angles of 90, 91 and 179°]", "Ge": "6 Sc (4 at 2.74 and 2 at 2.75 Å) [octahedron]", "As1": "6 Sc (4 at 2.69 and 2 at 2.76 Å)", "As2": "6 Sc (1 at 2.70, 3 at 2.74 and 2 at 2.75 Å)", "P": "6 Sc (1 at 2.66, 2 at 2.68 and 3 at 2.69 Å)"}, "shortest_distances_of_other_pairs_Å": {"Sc–Sc": 3.73, "Ge–Ge": 3.82}, "lowest_mixture_of_other_formulas": [{"formula": "ScAs", "space_group": "Fm-3m", "share_of_atoms": 0.5, "formation_energy_eV_per_atom": -1.593, "structure_is_from": "the Materials Project"}, {"formula": "ScP", "space_group": "Fm-3m", "share_of_atoms": 0.333, "formation_energy_eV_per_atom": -1.693, "structure_is_from": "the Materials Project"}, {"formula": "ScGe", "space_group": "Cmcm", "share_of_atoms": 0.167, "formation_energy_eV_per_atom": -0.895, "structure_is_from": "the Materials Project"}], "energy_above_that_mixture_meV_per_atom": 52}, "structure": {"cell": {"a": 16.736, "b": 3.816, "c": 7.717, "beta": 103.05}, "sites": [["Sc", "4i", 0.1684, 0, 0.0906], ["Sc", "4i", 0.1693, 0, 0.5794], ["Sc", "4i", 0.4974, 0, 0.7443], ["Ge", "2a", 0, 0, 0], ["As", "2c", 0, 0, 0.5], ["As", "4i", 0.3343, 0, 0.167], ["P", "4i", 0.3327, 0, 0.665]], "relaxed_in": "r²SCAN", "before_relaxation": {"source": "a calculated one from the Alexandria database", "space_group": "C2/m", "cell": {"a": 16.743, "b": 3.825, "c": 7.718, "beta": 103.07}, "sites": [["Sc", "4i", 0.169, 0, 0.0919], ["Sc", "4i", 0.1696, 0, 0.5785], ["Sc", "4i", 0.4968, 0, 0.7437], ["Ge", "2a", 0, 0, 0], ["As", "2c", 0, 0, 0.5], ["As", "4i", 0.3346, 0, 0.1669], ["P", "4i", 0.3327, 0, 0.6653]]}}, "notes_on_the_results": {"notes": ["Through its 3 As and 2 P, Sc1 shares edges with 8 Sc, and corners with 9 Sc (Sc–P/As–Sc 91 to 179°). Through its 3 As and 3 P, Sc2 shares edges with 12 Sc, and corners with 6 Sc (Sc–P/As–Sc 178 to 180°). Through its 3 As and 1 P, Sc3 shares edges with 5 Sc, and corners with 10 Sc (Sc–P/As–Sc 90 to 180°). That count leaves out Ge.", "The formation energy is relative to hcp Sc (ferromagnetic in r²SCAN, unlike the real metal; the moments lower that metal by about 40 meV per Sc atom), diamond Ge, black As (not its usual form) and black P (measured enthalpies usually start from red P or else from white P, which lies higher).", "No lower state came from starting with parallel spins."]}, "run_times": {"relaxation_and_ground_state": ["The learned potential PET-MAD, first guess at the structure, which DFT may not use (12 atoms): 13 s on 4 vCPUs (AMD EPYC).", "r²SCAN single point, 2 runs (12 atoms): 12 s (36 k-points, spin-polarised) and 17 s (162 k-points, light settings) on 4 vCPUs (AMD EPYC).", "r²SCAN single point, 3 runs (12 atoms): from 10 s (162 k-points, spin-polarised, light settings) to 12 s (392 k-points) on 16 vCPUs (AMD EPYC), summing to 33 s.", "r²SCAN relaxation, 2 runs (12 atoms, 4 steps): 13 s (160 k-points) and 21 s (392 k-points) on 16 vCPUs (AMD EPYC).", "r²SCAN single point with band energies (12 atoms, 200 k-points, bands at 282 k-points): 20 s on 16 vCPUs (AMD EPYC).", "Together these used 26 vCPU-minutes."]}}